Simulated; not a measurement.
{"formula": "CaPdO3", "space_group": "P6_322", "property": "relaxed structure and formation energy", "method": {"name": "r²SCAN", "program": "dft", "known_error": "On oxides and halides in our tests, it missed measured formation enthalpies by 0.07 eV per atom and volumes by 1% on average. Its competing phases and elements may have used any of our builds. Put on one zero, their energies agreed within 0.13 meV per atom in nine of ten, but about one magnetic run in fifty ended in another state."}, "notes": ["A learned potential took the relaxation's first steps, and DFT finished it. No distortion of lower symmetry was looked for, except any that an order of spins or orbitals brings, so the crystal may be unstable against one.", "The hull is built from a list of measured and predicted phases of these elements, in the same method. Most of those were relaxed by a learned potential and then loosely by DFT, which in a few left the potential's cell as it was.", "In our tests the cohesive energies of 22 transition metals missed by 0.4 eV per atom on average, and a compound carries its elements' errors in proportion.", "The formation energy is relative to fcc Ca, fcc Pd (ferromagnetic in r²SCAN, unlike the real metal; the moments lower that metal by about 10 meV per Pd atom) and O₂ molecules.", "In our tests on compounds of Rh, Ir, Pd, Pt or Au with oxygen or a halogen, the gap in r²SCAN was typically 30 to 50% narrower than HSE06's, which may itself be too wide."], "values": {"formation_energy_eV_per_atom": -1.64, "energy_above_hull_meV_per_atom": 52, "cohesive_energy_eV_per_atom": 4.58, "band_gap_eV": 1.99, "gap_is_direct": false, "least_direct_gap_eV": 2.15, "density_g_per_cm3": 4.77, "volume_Å3_per_atom": 13.53, "magnetic_order": "none", "dimensions_of_bonding": 3, "is_polar": false, "nearest_neighbours_Å": {"Pd–O": 2.01, "Ca–O": 2.38}, "neighbours": {"Ca": "6 O at 2.38 Å [CaO₆ octahedron, angles 80 to 98°]", "Pd": "6 O at 2.01 Å [PdO₆ octahedron, angles 81 to 99°]", "O": "2 Pd at 2.01 Å (83° apart) and 2 Ca at 2.38 Å"}, "shortest_distances_of_other_pairs_Å": {"Pd–Pd": 2.66, "Ca–Pd": 3.13}, "lowest_mixture_of_other_formulas": [{"formula": "Ca2Pd3O8", "space_group": "R-3m", "share_of_atoms": 0.65, "formation_energy_eV_per_atom": -1.432, "structure_is_by_analogy": true}, {"formula": "Ca2PdO4", "space_group": "Pbam", "share_of_atoms": 0.35, "formation_energy_eV_per_atom": -2.14, "structure_is_from": "OQMD"}], "energy_above_that_mixture_meV_per_atom": 40}, "structure": {"cell": {"a": 5.423, "c": 5.312}, "sites": [["Ca", "2c", "1/3", "2/3", 0.25], ["Pd", "2b", 0, 0, 0.25], ["O", "6g", 0.7214, 0, 0]], "relaxed_in": "r²SCAN", "before_relaxation": {"source": "a calculated one from the Alexandria database", "space_group": "P6_322", "cell": {"a": 5.485, "c": 5.393}, "sites": [["Ca", "2c", "1/3", "2/3", 0.25], ["Pd", "2b", 0, 0, 0.25], ["O", "6g", 0.72, 0, 0]]}}, "notes_on_the_results": {"notes": ["Through its 6 O, Ca shares edges with 3 Pd, and corners with 6 Ca (Ca–O–Ca 119°) and 6 Pd. Through its 6 O, Pd shares faces with 2 Pd, edges with 3 Ca, and corners with 6 Ca.", "The crystal lies 52 meV per atom above another structure of this formula, one built by analogy with a form of CaRhO₃, in space group P2_1/m. That structure has a formation energy of −1.692 eV per atom and 11.3 Å³ per atom, and is listed with 30 atoms in its primitive cell. On its own mesh of k-points, that structure's gap is 0.8 eV in r²SCAN (a full calculation, which looks between those k-points, may find it up to 1 eV narrower, or closed).", "No moments survive from a start with parallel spins.", "The band gap is indirect, from M to a point near k = (0.34, 0.31, 0.27). The least direct gap lies at M. Here k is in the reciprocal axes of the conventional cell."]}, "run_times": {"relaxation_and_ground_state": ["The learned potential PET-MAD, first guess at the structure, which DFT may not use (10 atoms): 14 s on 4 vCPUs (AMD EPYC).", "r²SCAN single point, 2 runs (10 atoms): 12 s (7×7×7 k-mesh) and 14 s (5×5×5 k-mesh, spin-polarised) on 4 vCPUs (AMD EPYC).", "r²SCAN relaxation (10 atoms, 5×5×5 k-mesh, 5 steps): 11 s on 4 vCPUs (AMD EPYC).", "r²SCAN single point with band energies, 3 runs (10 atoms, 5×5×5 k-mesh): from 10 s (bands at 17 k-points) to 16 s (bands at 60 k-points) on 4 vCPUs (AMD EPYC), summing to 37 s.", "Together these used 5.9 vCPU-minutes."]}}